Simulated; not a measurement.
{"formula": "Rb2HgNpBr6", "space_group": "R3", "property": "magnetic ordering temperature, exchange couplings and magnons", "method": {"name": "r²SCAN+U (U = 1 eV on Np) fit to collinear orders' energies, with a classical Monte Carlo", "program": "The DFT code and UppASD 6.0.2", "known_error": "Our tests had too few crystals with such spins to give its error."}, "notes": ["These values belong to the calculated collinear order, which may well not be the real one, and another order would have others.", "The couplings are from the energies of collinear orders, with the relaxed crystal held. 10 runs were made, in cells of up to 40 atoms. The k-meshes have 6 to 16 points.", "The Curie–Weiss temperature is much rougher than an ordering temperature, and can have the wrong sign where couplings compete.", "With the same couplings, quantum spins S would have mean-field and Curie–Weiss temperatures (S + 1)/S times as large as these classical ones.", "With a U the couplings and magnons may still be too strong. Classical spins order too low, which can hide that in the temperature.", "The remaining notes are on the crystal's structure and ground state.", "The ground state's moments on neptunium are the spins alone, without the orbital moments that spin–orbit coupling brings. The real moments on neptunium, and their order, may be quite different, or they may vanish.", "r²SCAN+U can choose the wrong magnetic order, or give one to a crystal that really has none."], "caution": "Some of these results are doubtful; see the notes after them.", "values": {"curie_temperature_K": null}, "structure": {"cell": {"a": 8.439, "c": 22.068}, "sites": [["Rb", "3a", 0, 0, 0], ["Rb", "3a", 0, 0, 0.4742], ["Hg", "3a", 0, 0, 0.1785], ["Np", "3a", 0, 0, 0.6741], ["Br", "9b", -0.0005, 0.7346, 0.5995], ["Br", "9b", 0.0122, 0.2768, 0.7458]], "relaxed_in": "r²SCAN+U (U = 1 eV on Np)", "starting_structure": "a calculated one from the Alexandria database"}, "ground_state": {"method": "r²SCAN+U", "program": "dft", "energy_above_hull_meV_per_atom": 120, "magnetic_order": "ferromagnetic", "kind_of_order_is_decided_in_this_method": false}, "notes_on_the_results": {"notes": ["The fit is too poor for any of the figures below to be given as a value. Such a misfit comes from couplings of more than two spins, from orbitals that are filled differently in different orders, or from longer couplings than could be fitted.", "They are fitted to E = −Σ J e·e over pairs of unit vectors, so a positive J favours parallel spins. There are 2 couplings, out to 8.8 Å, which take in those of longer bonds. Of the couplings, 1 is too small to tell from none, and taken as none. The fit misses the energies by 0.07 meV per spin, where those energies span 0.30 meV per spin. The spins are Np 3.0 μB, by the orders' net moments. Spin–orbit coupling is left out, and the functional describes the f moments of Np badly, so what follows may be far from the truth.", "The chief couplings in meV, each with the first atom's number of such neighbours: Np–Np −0.03 (6 at 8.82 Å).", "All of one atom's couplings add up to: Np −0.20 meV.", "Cooled in UppASD, the model ends in another collinear order, 0.20 meV per spin below this order. In that state the Np–Np pairs at 8.82 Å that are parallel in this order have a mean cosine of −1.00.", "In a classical Monte Carlo (UppASD) the cooled state orders at 0.55 K, against 0.77 K in mean field. That state isn't the collinear order that was calculated. The order's stiffness depends on distant couplings, which stand in for all longer ones, so the Monte Carlo's figure is rough. The Curie–Weiss temperature is −0.77 K for these classical spins.", "The remaining notes are on the crystal's structure and ground state.", "The magnetic order is undecided, since the lowest states are too close to rank with confidence. The spins lie 8.4 Å or more apart and hardly couple, so they would be paramagnetic at all but the lowest temperatures."]}, "run_times": {"this_property": ["r²SCAN+U single point, 8 runs (spin-polarised): from 44 s to 2.6 min (both of those: 40 atoms, 6 k-points) on 16 vCPUs, summing to 11 min.", "r²SCAN+U single point, 2 runs (20 atoms, 16 k-points, spin-polarised): 76 s to 1.8 min each on 4 vCPUs (Intel Xeon).", "UppASD, classical Heisenberg Monte Carlo temperature scan with the model's ground state (1 spin and 3 couplings per cell, supercells of some thousands of spins): 24 s on 16 vCPUs (AMD EPYC).", "Together these used 3.1 vCPU-hours."]}}